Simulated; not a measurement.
{"series": "Substitutes for Ge, and its vacancy, at the 90° Shockley partial (single period) in Ge", "what_changes": "the defect", "about": "These values are gathered from the members' own records, and the series may have further members that aren't given here. A pair of members is compared in the methods that have both. The methods disagree on it if two put it in opposite orders, each by more than any stated margin, and it's otherwise too close to tell if one is within that margin. Signs are counted likewise. A percentage is null where the mean size is within the margin. Agreement between methods doesn't show that they're right.", "quantities": [{"quantity": "the binding energy at the best place found, with the Fermi level at mid-gap unless a note says otherwise, in eV (positive for attraction)", "methods_and_checks": ["Plane-wave PAW DFT, on periodic arrays of dislocations 1 to 4 nm apart. r²SCAN relaxed the structures, and the other methods are single points. This kind of calculation missed its small check against measurements. In Si, r²SCAN binds neutral O 44% and neutral B 90% more strongly than measured, and neutral Au 53% more weakly, though measurements average over sites. A weaker check of sites, mostly against images of nitride alloys, passed with 9 of 10: in eight cases in GaN, AlN and diamond (four from one experiment) r²SCAN puts the solute on the observed side of the core, as its size alone would, and in GaN it picks the dislocation that gathers more Al, but not the one that gathers more Mg. Binding energies in other hosts, and the charge levels, are unchecked."], "members": [{"member": "vacancy", "note": "Its charge is −1 at the core and −2 in the perfect crystal. Its record lists doubts.", "r²SCAN": 1.93, "HSE06": 2.05, "dielectric-dependent r²SCAN hybrid": 2.02}, {"member": "B", "note": "Its charge is −1 at the core and −1 in the perfect crystal. Its record lists doubts.", "r²SCAN": 0.4, "HSE06": 0.41, "dielectric-dependent r²SCAN hybrid": 0.41}, {"member": "C", "note": "Its record lists doubts.", "r²SCAN": 0.82, "HSE06": 0.87, "dielectric-dependent r²SCAN hybrid": 0.84}, {"member": "N", "note": "Its charge is −1 at the core and −1 in the perfect crystal. Its record lists doubts.", "r²SCAN": 1.38, "HSE06": 1.39, "dielectric-dependent r²SCAN hybrid": 1.39}, {"member": "Al", "note": "Its charge is −1 at the core and −1 in the perfect crystal. Its record lists doubts.", "r²SCAN": 0.3, "HSE06": 0.32, "dielectric-dependent r²SCAN hybrid": 0.31}, {"member": "Si", "note": "Its record lists doubts.", "r²SCAN": 0.08, "HSE06": 0.09, "dielectric-dependent r²SCAN hybrid": 0.08}, {"member": "P", "note": "Its charge is −1 at the core and +1 in the perfect crystal. Its record lists doubts.", "r²SCAN": 0.48, "HSE06": 0.44, "dielectric-dependent r²SCAN hybrid": 0.46}, {"member": "S", "note": "Its charge is 0 at the core and +1 in the perfect crystal. Its record lists doubts.", "r²SCAN": 1.7, "HSE06": 1.75, "dielectric-dependent r²SCAN hybrid": 1.73}, {"member": "Ti", "note": "Its charge is 0 at the core and −1 in the perfect crystal. Its record lists doubts.", "r²SCAN": 1.37, "HSE06": 1.23, "dielectric-dependent r²SCAN hybrid": 1.27}, {"member": "Cr", "note": "Its charge is −1 at the core and −1 in the perfect crystal. Its record lists doubts.", "r²SCAN": 1.24, "HSE06": 1.38, "dielectric-dependent r²SCAN hybrid": 1.27}, {"member": "Mn", "note": "Its charge is −1 at the core and −2 in the perfect crystal. Its record lists doubts.", "r²SCAN": 1.2, "HSE06": 1.17, "dielectric-dependent r²SCAN hybrid": 1.17}, {"member": "Fe", "note": "Its charge is −1 at the core and −1 in the perfect crystal. Its record lists doubts.", "r²SCAN": 0.82, "HSE06": 0.95, "dielectric-dependent r²SCAN hybrid": 0.8}, {"member": "Co", "note": "Its charge is −1 at the core and −2 in the perfect crystal. Its record lists doubts.", "r²SCAN": 0.83, "HSE06": 0.9, "dielectric-dependent r²SCAN hybrid": 0.86}, {"member": "Ni", "note": "Its charge is −1 at the core and −1 in the perfect crystal. Its record lists doubts.", "r²SCAN": 1.06, "HSE06": 1.29, "dielectric-dependent r²SCAN hybrid": 1.1}, {"member": "Cu", "note": "Its charge is −1 at the core and −2 in the perfect crystal. Its record lists doubts.", "r²SCAN": 1.16, "HSE06": 1.33, "dielectric-dependent r²SCAN hybrid": 1.21}, {"member": "Zn", "note": "Its charge is −2 at the core and −2 in the perfect crystal. Its record lists doubts.", "r²SCAN": 0.46, "HSE06": 0.52, "dielectric-dependent r²SCAN hybrid": 0.48}, {"member": "Ga", "note": "Its charge is −1 at the core and −1 in the perfect crystal. Its record lists doubts.", "r²SCAN": 0.22, "HSE06": 0.25, "dielectric-dependent r²SCAN hybrid": 0.23}, {"member": "As", "note": "Its charge is −1 at the core and +1 in the perfect crystal. Its record lists doubts.", "r²SCAN": 0.49, "HSE06": 0.46, "dielectric-dependent r²SCAN hybrid": 0.47}, {"member": "Se", "note": "Its charge is 0 at the core and +1 in the perfect crystal. Its record lists doubts.", "r²SCAN": 1.57, "HSE06": 1.62, "dielectric-dependent r²SCAN hybrid": 1.59}, {"member": "Pd", "note": "Its record lists doubts.", "r²SCAN": 1.39, "HSE06": 1.58, "dielectric-dependent r²SCAN hybrid": 1.46}, {"member": "Ag", "note": "Its charge is −1 at the core and −1 in the perfect crystal. Its record lists doubts.", "r²SCAN": 1.36, "HSE06": 1.53, "dielectric-dependent r²SCAN hybrid": 1.42}, {"member": "In", "note": "Its charge is −1 at the core and −1 in the perfect crystal. Its record lists doubts.", "r²SCAN": 0.58, "HSE06": 0.59, "dielectric-dependent r²SCAN hybrid": 0.59}, {"member": "Sn", "note": "Its record lists doubts.", "r²SCAN": 0.35, "HSE06": 0.35, "dielectric-dependent r²SCAN hybrid": 0.36}, {"member": "Sb", "note": "Its charge is −1 at the core and +1 in the perfect crystal. Its record lists doubts.", "r²SCAN": 0.4, "HSE06": 0.33, "dielectric-dependent r²SCAN hybrid": 0.36}, {"member": "Te", "note": "Its charge is 0 at the core and +2 in the perfect crystal. Its record lists doubts.", "r²SCAN": 1.44, "HSE06": 1.44, "dielectric-dependent r²SCAN hybrid": 1.44}, {"member": "Hf", "note": "Its charge is −2 at the core and 0 in the perfect crystal. Its record lists doubts.", "r²SCAN": 1.91, "HSE06": 2.02, "dielectric-dependent r²SCAN hybrid": 1.9}, {"member": "W", "note": "Its charge is −1 at the core and 0 in the perfect crystal. Its record lists doubts.", "r²SCAN": 1.21, "HSE06": 1.29, "dielectric-dependent r²SCAN hybrid": 1.18}, {"member": "Pt", "note": "Its record lists doubts.", "r²SCAN": 1.21, "HSE06": 1.38, "dielectric-dependent r²SCAN hybrid": 1.27}, {"member": "Au", "note": "Its charge is −1 at the core and −1 in the perfect crystal. Its record lists doubts.", "r²SCAN": 1.29, "HSE06": 1.43, "dielectric-dependent r²SCAN hybrid": 1.35}, {"member": "Pb", "note": "Its record lists doubts.", "r²SCAN": 0.49, "HSE06": 0.48, "dielectric-dependent r²SCAN hybrid": 0.5}, {"member": "Bi", "note": "Its charge is −1 at the core and +1 in the perfect crystal. Its record lists other doubts."}]}]}